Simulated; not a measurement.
{"formula": "C10H22MnN4O16P4", "space_group": "P-1", "property": "refractive index and optical absorption", "method": {"name": "r²SCAN+U+rVV10 by independent particles, moved to HSE06's gap, without excitons, local fields, phonons or spin–orbit coupling", "program": "dft", "known_error": "We have no test on magnets, and in our tests on 54 other crystals with direct gaps over 1.2 eV, it missed the refractive index measured below the gap by 3% on average."}, "notes": ["In a magnet one shift for all transitions is crude, and those within an ion's own shell, which colour many such crystals, are missing.", "The onsets share the error of HSE06's gap. We have no test on such salts of divalent manganese, and in our tests on ten ionic halides without moments, to which it gave 4 to 6 eV, HSE06 was 1.1 to 2.6 eV narrower than the measured band gap.", "The remaining notes are on the crystal's structure and ground state.", "In our tests on oxides of divalent Mn or Ni, the gap in r²SCAN with a U was mostly too narrow, by up to 1.8 eV.", "r²SCAN+U+rVV10 can choose the wrong magnetic order, or give one to a crystal that really has none."], "caution": "The crystal's structure or ground state is in some doubt; see the notes after the results.", "structure": {"cell": {"a": 7.197, "b": 8.69, "c": 9.412, "alpha": 105.26, "beta": 108.71, "gamma": 98.05}, "sites": [["N", "2i", 0.1625, 0.9215, 0.4184], ["N", "2i", 0.2504, 0.8429, 0.624], ["H", "2i", 0.0128, 0.624, 0.5365], ["H", "2i", 0.0143, 0.6836, 0.9992], ["H", "2i", 0.095, 0.2807, 0.7324], ["H", "2i", 0.1631, 0.9936, 0.3457], ["H", "2i", 0.2465, 0.7554, 0.0408], ["H", "2i", 0.26, 0.8094, 0.834], ["H", "2i", 0.323, 0.5373, 0.3873], ["H", "2i", 0.3468, 0.5288, 0.0316], ["H", "2i", 0.3911, 0.4561, 0.6469], ["H", "2i", 0.4191, 0.0702, 0.6275], ["H", "2i", 0.4711, 0.9524, 0.8481], ["Mn", "1a", 0, 0, 0], ["C", "2i", 0.0262, 0.7761, 0.3816], ["C", "2i", 0.0804, 0.7271, 0.5117], ["C", "2i", 0.2969, 0.9606, 0.5653], ["C", "2i", 0.3668, 0.8327, 0.7776], ["C", "2i", 0.482, 0.6966, 0.7711], ["P", "2i", 0.3452, 0.2859, 0.3369], ["P", "2i", 0.3803, 0.2763, 0.016], ["O", "2i", 0.1174, 0.7845, 0.0338], ["O", "2i", 0.1895, 0.1235, 0.2482], ["O", "2i", 0.2302, 0.1119, 0.9382], ["O", "2i", 0.2302, 0.4264, 0.3219], ["O", "2i", 0.2622, 0.4157, 0.0137], ["O", "2i", 0.3366, 0.5417, 0.6991], ["O", "2i", 0.4626, 0.6991, 0.0567], ["O", "2i", 0.4693, 0.3117, 0.5084]], "relaxed_in": "r²SCAN+U+rVV10 (U = 1.7 eV on Mn)", "starting_structure": "a measured one from the Crystallography Open Database"}, "values": {"refractive_index_at_long_wavelengths": 1.64, "electronic_permittivity": 2.68, "refractive_index_at_589_nm": 1.65, "refractive_index_at_589_nm_by_polarisation": {"at 35° from a": 1.57, "at 31° from c": 1.68, "at 45° from b": 1.71}, "birefringence_at_long_wavelengths": 0.131, "birefringence_at_589_nm": 0.139, "abbe_number": 54, "onset_of_direct_absorption_at_1_per_μm_eV": 5.91, "onset_above_band_gap_eV": 1.15, "onset_of_direct_absorption_at_10_per_μm_eV": 6.07, "direct_absorption_at_589_nm_per_μm": 0, "efficiency_of_an_ideal_solar_cell_0.5_μm_thick_by_direct_absorption_percent": 0.0}, "ground_state": {"method": "r²SCAN+U+rVV10", "program": "dft", "energy_above_hull_meV_per_atom": 195, "magnetic_order": "ferromagnetic", "kind_of_order_is_decided_in_this_method": false}, "notes_on_the_results": {"notes": ["Every transition is moved up by 1.19 eV, which makes the least direct gap 4.78 eV, as in HSE06. That is also its band gap, to within 0.02 eV.", "The transition across r²SCAN+U+rVV10's least direct gap, at Γ, is forbidden or nearly so: its Kane energy 2|p|²/m is under 0.01 eV. The first transition at that point whose mean Kane energy is 1 eV or more lies 1.78 eV higher.", "Direct absorption that is under 1 per μm, but can still matter in a thick piece, begins at the least direct gap of 4.78 eV.", "Some polarisation reaches 1 per μm at 5.89 eV, and at 6.32 eV all of them do, a spread of 0.43 eV. The first polarisation lies at 4° from c and the last at 27° from c, 31° apart.", "Up to 12 eV, the mean ε₂, smoothed by 0.1 eV, has peaks of 0.95 at 6.6 eV, 1.5 at 7.3 eV, 1.2 at 8.3 eV and 2.1 at 10.5 eV.", "The remaining notes are on the crystal's structure and ground state.", "The magnetic order is undecided, since the lowest states are too close to rank with confidence. The spins lie 7.2 Å or more apart and hardly couple, so they would be paramagnetic at all but the lowest temperatures."]}, "run_times": {"this_property": ["HSE06 single point with band energies (57 atoms, 12 k-points, bands at 7 k-points, spin-polarised): 52 s on 16 vCPUs (AMD EPYC).", "r²SCAN+U+rVV10 single point with independent-particle optics (57 atoms, 96 k-points, 48-point k-mesh for the optics, 245 bands, k·p interpolation between the k-points, spin-polarised): 2.0 min on 16 vCPUs (Intel Xeon).", "r²SCAN+U+rVV10 single point with independent-particle optics (57 atoms, 96 k-points, 1 k-point for the optics, 89 empty bands, spin-polarised): 85 s on 16 vCPUs (AMD EPYC).", "Together these used 68 vCPU-minutes."]}}